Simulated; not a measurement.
{"formula": "CoPtF6", "space_group": "P-31c", "property": "effective masses", "method": {"name": "r²SCAN+U without spin–orbit coupling or phonons, as the bare bands' conductivity masses, averaged over each edge's carriers at 300 K", "program": "The DFT code and BoltzTraP2 26.3.1"}, "notes": ["A carrier's mass is the harmonic mean over directions.", "The distance to the next band is the least at one k-point, among the states within 0.1 eV of the edge.", "A density-of-states mass is that of one band with both spins which would hold as many carriers.", "Spin–orbit coupling on its heavy atoms can change the masses markedly.", "The moments are held in their order, which a real crystal may have lost at 300 K. Another order, even of nearly the same energy, can halve or double a heavy mass.", "These masses can depend strongly on the U, and with the same U two codes differed by a quarter in one of our tests. Real carriers in such a crystal may hop as small polarons, which are left out.", "Coordinates of k are in the reciprocal axes of the conventional cell.", "The remaining notes are on the crystal's structure and ground state.", "In our tests on five chlorides and bromides, the gap in r²SCAN with a U was up to 1.5 eV too narrow. We have tested no fluoride, whose gap may be several eV too narrow.", "r²SCAN+U can choose the wrong magnetic order, or give one to a crystal that really has none."], "caution": "Some of these results are doubtful; see the notes after them.", "structure": {"cell": {"a": 4.906, "c": 9.219}, "sites": [["Co", "2c", "1/3", "2/3", 0.25], ["Pt", "2b", 0, 0, 0], ["F", "12i", 0.0005, 0.325, 0.122]], "relaxed_in": "r²SCAN+U (U = 2.3 eV on Co)", "starting_structure": "a calculated one from the Alexandria database"}, "values": {"electron_mass_mₑ": 2.8, "electron_masses_by_direction_mₑ": {"in the ab plane": 4.3, "along c": 1.7}, "electron_density_of_states_mass_mₑ": 6.8, "effective_density_of_conduction_states_at_300_K_per_cm3": 4.5e+20, "conduction_bottom_at": "M", "distance_to_the_next_conduction_band_of_its_spin_eV": 0.0, "distance_to_the_conduction_bottom_of_the_other_spin_eV": 0.02, "hole_mass_mₑ": 8.5, "hole_masses_by_direction_mₑ": {"in the ab plane": 9.6, "along c": 6.9}, "hole_density_of_states_mass_mₑ": 7.5, "effective_density_of_valence_states_at_300_K_per_cm3": 5.1e+20, "valence_top_at": "Γ", "distance_to_the_next_valence_band_of_its_spin_eV": 0.0, "distance_to_the_valence_top_of_the_other_spin_eV": 0.3}, "ground_state": {"method": "r²SCAN+U", "program": "dft", "energy_above_hull_meV_per_atom": 11, "magnetic_order": "ferromagnetic", "kind_of_order_is_decided_in_this_method": false}, "notes_on_the_results": {"notes": ["Two bands of one spin meet at the valence top, to within 5 meV.", "HSE06 puts the valence top near k = (0.08, 0.08, 0.33), so the holes' masses may differ from these.", "The remaining notes are on the crystal's structure and ground state.", "The crystal lies 11 meV per atom above another structure of this formula, a measured one (COD 1536613) in space group R-3.", "The magnetic order is undecided, since the lowest states are too close to rank with confidence."], "on_the_method": {"known_error": "We have no test on magnets or on bands as narrow as its holes', whose masses depend strongly on the functional and the U, and whose real carriers often hop as small polarons."}}, "run_times": {"this_property": ["r²SCAN+U single point with band energies, 5 runs (16 atoms, 256 k-points, spin-polarised): from 14 s (bands at 44 k-points) to 38 s (bands at 320 k-points) on 16 vCPUs (AMD EPYC), summing to 2.2 min.", "BoltzTraP2, band interpolation and Boltzmann transport (16 atoms, 16 bands, 539 irreducible k-points): 11 s on 4 vCPUs (AMD EPYC).", "Together these used 36 vCPU-minutes."]}}